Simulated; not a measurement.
{"formula": "CuInZrSe3", "space_group": "P2_1/m", "property": "band gap", "method": {"name": "HSE06, without phonons or spin–orbit coupling, but for the values that name the coupling", "program": "dft", "known_error": "In our tests on nine compounds of Cu with an early transition metal, HSE06 was usually too wide, by 0.3 eV on average, and in two such oxides of Ag it was within 0.25."}, "notes": ["HSE06's band edges were sought on its k-mesh, at points where the ground state's bands lie at or near their edges, and where its own levels pointed to a narrower gap. So a place that symmetry doesn't fix is usually taken from those bands, and is only rough.", "Coordinates of k are in the reciprocal axes of the conventional cell."], "structure": {"cell": {"a": 8.103, "b": 3.856, "c": 10.15, "beta": 111.98}, "sites": [["Cu", "2e", 0.0787, 0.25, 0.1014], ["In", "2e", 0.2747, 0.25, 0.8015], ["Zr", "2e", 0.6976, 0.25, 0.6673], ["Se", "2e", 0.0744, 0.25, 0.3389], ["Se", "2e", 0.5577, 0.25, 0.3715], ["Se", "2e", 0.7569, 0.25, 0.9402]], "relaxed_in": "r²SCAN", "starting_structure": "a calculated one from the Open Quantum Materials Database"}, "values": {"band_gap_eV": 0.81, "gap_type": "indirect", "valence_top_at": "zone-boundary point k = (0.5, 0, −0.5)", "conduction_bottom_at": "near k = (0.12, 0, 0.19)", "least_direct_gap_eV": 1.06, "least_direct_gap_at": "zone-boundary point k = (0.5, 0, −0.5)", "band_gap_with_spin_orbit_eV": 0.76}, "ground_state": {"method": "r²SCAN", "program": "dft", "energy_above_hull_meV_per_atom": 66, "band_gap_eV": 0.52, "magnetic_order": "none"}, "notes_on_the_results": {"notes": ["The gap with spin–orbit coupling is HSE06's, less the 0.05 eV that the coupling takes from the gap in r²SCAN on this structure."]}, "run_times": {"this_property": ["HSE06 single point with band energies (12 atoms, 70 k-points, bands at 8 k-points): 55 s on 16 vCPUs (AMD EPYC).", "HSE06 single point (12 atoms, 70 k-points): 48 s on 16 vCPUs (Intel Xeon).", "r²SCAN+SOC single point with band energies (12 atoms, 60 k-points, with a search for the band edges over many further k-points): 10 s on 16 vCPUs (AMD EPYC).", "Together these used 30 vCPU-minutes.", "Of these, the runs added for a study of the band edges with spin–orbit coupling (methods run: r²SCAN+SOC) used 2.7 vCPU-minutes.", "A calculation may also rest on runs that weren't added for it."]}}